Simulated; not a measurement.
{"formula": "SmZrF7", "space_group": "P2_1", "property": "refractive index and optical absorption", "method": {"name": "r²SCAN by independent particles, moved to HSE06's gap, without excitons, local fields, phonons or spin–orbit coupling", "program": "our DFT code", "known_error": "We have no test with 4f electrons held in the core, and in our tests on 54 other crystals with direct gaps over 1.2 eV, it missed the refractive index measured below the gap by 3% on average."}, "notes": ["The 4f electrons of Sm are held in the core, so every transition from or to them is missing, and the real crystal can absorb light below these onsets.", "The onsets rest on HSE06's gap, which is too narrow in such halides, and leave out excitons, which lower a real edge and so take back part of that error. In our tests on five, that gap lay from 1.5 eV under the measured edge of absorption to 0.3 above it.", "The remaining notes are on the crystal's structure and ground state.", "Sm is calculated as trivalent, with its 4f electrons held in the core, so their moment and levels are left out. Its PAW file is pslibrary's, regenerated with an added f projector that was set by agreement with VASP.", "The gap in r²SCAN is usually too narrow, but the 4f levels that are left out, above all Pr's and Tb's, can really lie inside a wide gap, and make the real one narrower still."], "caution": "The crystal's structure or ground state is in some doubt; see the notes after the results.", "values": {"refractive_index_at_long_wavelengths": 1.47, "electronic_permittivity": 2.17, "refractive_index_at_589_nm": 1.48, "refractive_index_at_589_nm_by_polarisation": {"at 8° from a": 1.48, "along b": 1.48, "nearly perpendicular to the ab plane": 1.49}, "birefringence_at_long_wavelengths": 0.013, "birefringence_at_589_nm": 0.014, "abbe_number": 81, "onset_of_direct_absorption_at_1_per_μm_eV": 8.67, "onset_above_band_gap_eV": 0.22, "onset_of_direct_absorption_at_10_per_μm_eV": 8.78, "direct_absorption_at_589_nm_per_μm": 0, "efficiency_of_an_ideal_solar_cell_0.5_μm_thick_by_direct_absorption_percent": 0.0}, "structure": {"cell": {"a": 6.164, "b": 5.811, "c": 8.333, "beta": 102.71}, "sites": [["Sm", "2a", 0.1551, 0, 0.1873], ["Zr", "2a", 0.3128, 0.9909, 0.7248], ["F", "2a", 0.0673, 0.224, 0.7109], ["F", "2a", 0.0526, 0.3096, 0.0246], ["F", "2a", 0.1004, 0.7224, 0.7084], ["F", "2a", 0.2641, -0.0016, 0.4786], ["F", "2a", 0.3576, 0.9853, 0.9713], ["F", "2a", 0.4491, 0.2512, 0.2675], ["F", "2a", 0.4412, 0.7273, 0.255]], "relaxed_in": "r²SCAN", "starting_structure": "a measured one from the Crystallography Open Database"}, "ground_state": {"method": "r²SCAN", "program": "our DFT code", "energy_above_hull_meV_per_atom": 26, "magnetic_order_without_4f_moments": "none"}, "notes_on_the_results": {"notes": ["Every transition is moved up by 1.53 eV, which makes the least direct gap 8.46 eV, as in HSE06. That is also its band gap, to within 0.02 eV.", "The transition across r²SCAN's least direct gap, at Γ, is forbidden or nearly so: its Kane energy 2|p|²/m is under 0.01 eV. The first transition at that point whose mean Kane energy is 1 eV or more lies 1.09 eV higher.", "Some polarisation reaches 1 per μm at 8.65 eV, and at 8.83 eV all of them do, a spread of 0.18 eV.", "Up to 15 eV, the mean ε₂, smoothed, has peaks of 0.38 at 8.9 eV, 3.6 at 9.8 eV and 3.8 at 13.3 eV.", "The remaining notes are on the crystal's structure and ground state.", "Another structure of this formula, one from the Materials Project in space group P2_1/c, lies 5 meV per atom below the crystal."]}, "run_times": {"this_property": ["Our DFT code, HSE06 single point with band energies (18 atoms, 18 k-points, bands at 2 k-points): 49 s on 16 vCPUs (Intel Xeon).", "Our DFT code, r²SCAN single point with independent-particle optics, 2 runs (18 atoms, 60 k-points): 24 s (1 k-point for the optics, 64 empty bands) and 5.0 min (89 empty bands) on 4 vCPUs (AMD EPYC).", "Together these used 35 vCPU-minutes."]}}